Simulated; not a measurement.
{"formula": "BaPd3Al5", "space_group": "Cmcm", "property": "electric field gradients and quadrupole couplings", "method": {"name": "r²SCAN", "program": "our DFT code", "known_error": "In our tests on 74 crystals, 83 quadrupole couplings of various elements lay typically 10% from the measured ones, and within 25% four times in five, though small ones can be far off."}, "notes": ["The gradients are for atoms at rest. Vzz is the tensor's principal value of largest size. A coupling is the size of eQVzz/h, for the isotope's tabulated quadrupole moment Q (Stone, IAEA, INDC(NDS)-0833, 2021). A site's number counts its element's sites in the structure's order."], "caution": "Some of these results are doubtful; see the notes after them.", "structure": {"cell": {"a": 4.192, "b": 12.956, "c": 12.86}, "sites": [["Ba", "4c", 0, 0.1657, 0.25], ["Pd", "4c", 0, 0.8843, 0.25], ["Pd", "8f", 0, 0.391, 0.5352], ["Al", "4a", 0, 0, 0], ["Al", "8f", 0, 0.1993, 0.5594], ["Al", "8f", 0, 0.4427, 0.1488]], "relaxed_in": "r²SCAN", "starting_structure": "a calculated one from the Alexandria database"}, "values": {"sites": {"Ba": {"Vzz_1e21_V_per_m2": 1.43, "asymmetry": 0.57, "isotope": "137Ba", "quadrupole_coupling_size_MHz": 8.17, "highest_NQR_line_MHz": 4.3}, "Pd1": {"Vzz_1e21_V_per_m2": 4.08, "asymmetry": 0.09, "isotope": "105Pd", "quadrupole_coupling_size_MHz": 65.0, "highest_NQR_line_MHz": 19.5}, "Pd2": {"Vzz_1e21_V_per_m2": 3.97, "asymmetry": 0.6, "isotope": "105Pd", "quadrupole_coupling_size_MHz": 63.3, "highest_NQR_line_MHz": 17.9}, "Al1": {"Vzz_1e21_V_per_m2": 4.39, "asymmetry": 0.22, "Vzz_axis": "at 88° to its shortest bond (to Pd)", "isotope": "27Al", "quadrupole_coupling_size_MHz": 15.6, "highest_NQR_line_MHz": 4.62}, "Al2": {"Vzz_1e21_V_per_m2": -1.99, "asymmetry": 0.09, "Vzz_axis": "towards a neighbouring Al", "isotope": "27Al", "quadrupole_coupling_size_MHz": 7.05, "highest_NQR_line_MHz": 2.11}, "Al3": {"Vzz_1e21_V_per_m2": -1.85, "asymmetry": 0.3, "Vzz_axis": "towards a neighbouring Al", "isotope": "27Al", "quadrupole_coupling_size_MHz": 6.55, "highest_NQR_line_MHz": 1.93}}}, "ground_state": {"method": "r²SCAN", "program": "our DFT code", "energy_above_hull_meV_per_atom": 22, "magnetic_order": "none"}, "notes_on_the_results": {"notes": ["By Löwdin's projections, Al1's p orbital along the axis of Vzz holds 0.58 electrons, and the two across it 0.80 each on average; Al2's p orbital along the axis of Vzz holds 0.79 electrons, and the two across it 0.71 each on average; Al3's p orbital along the axis of Vzz holds 0.77 electrons, and the two across it 0.72 each on average. These counts move charge from anions to cations, so they compare only between sites with like neighbours, and to about 0.03 electron. In our tests such counts followed large changes of a gradient, but not always those of about 10%.", "The gradient at Pd1 and Pd2 is what is left of large parts that cancel. In our repeats of gradients over 0.3 × 10²¹ V/m² that passed our other checks, our DFT code's and VASP's sizes differed by over a quarter at 3 of 36 sites of Pd and 12 of 55 of Pt.", "At Ba, Pd1 and Pd2, a coarser mesh of k-points may change the gradient by up to a quarter, or by 0.04 × 10²¹ V/m² where it is small."]}, "run_times": {"this_property": ["Our DFT code, r²SCAN single point with electric field gradients, 2 runs (18 atoms): 13 s (288 k-points) and 19 s (576 k-points) on 16 vCPUs (AMD EPYC).", "Our DFT code, r²SCAN single point (18 atoms, 288 k-points): 17 s on 16 vCPUs (AMD EPYC).", "Together these used 13 vCPU-minutes."]}}